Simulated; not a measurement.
{"formula": "K4MgNp3O12", "space_group": "Im-3m", "property": "orbital make-up of the electronic states", "method": {"name": "r²SCAN+U (U = 1 eV on Np), with Löwdin's projections of the states", "program": "dft", "known_error": "We haven't tested it with a U on an f shell, and without a U another choice of orbitals often changes a share by 10 to 60% of itself, and typically moves a centre by 0.1 eV, or by 0.3 for an early metal's d and 0.7 for a metal's p."}, "notes": ["The DFT code projects the states on free atoms' orbitals, made orthogonal by Löwdin's method, and our own script averages over energy, so counts and shares are approximate.", "A shell's centre is the mean energy of the middle 80% of its filled states, over all its element's atoms, and its marks are the means around their 10% and 90% points. Its count includes its share of the bonds, so a formally empty shell has one too.", "What a shell has below the lowest energy that is counted, as in the 2s bands of N, O and F, is left out, so its count can be short.", "Energies are from the valence-band top, and states are counted down to −12 eV, or −17 for K 3p. A shell may have gaps between its marks, so its centre is a mean and needn't be a level. Weight in a distant band can pull a mark far out, and the centre too.", "The U lowers the filled states of the shell that it acts on and raises the empty ones, so these figures depend on its size.", "In reality the 5f states of Np are much changed by spin–orbit coupling and by correlation, which are left out, so their figures are only a rough guide.", "The shares of the highest filled and the lowest empty state are means over any states that are degenerate with them. Those within 0.3 eV can differ, since a flatter band nearby can outweigh that state.", "The rest of the states lies in shells that aren't named, such as most elements' outer s, or in no orbital, as between the atoms. Most metals' empty p shells aren't projected on, so their neighbours' counts and shares take in part of that weight.", "The d shell of Np is wide enough to take in part of the neighbours' states, so its weight in the filled states can be too high.", "The remaining notes are on the crystal's structure and ground state.", "The ground state's moments on neptunium are the spins alone, without the orbital moments that spin–orbit coupling brings. The real moments on neptunium, and their order, may be quite different, or they may vanish.", "With spin–orbit coupling a gap in r²SCAN+U is usually too narrow, so it needn't be nearer the real one than the gap without.", "r²SCAN+U can choose the wrong magnetic order, or give one to a crystal that really has none."], "caution": "The crystal's structure or ground state is in some doubt; see the notes after the results.", "values": {"filled_shells": {"K 3p": {"electrons_per_atom": 6.0, "centre_eV": -11.43, "lower_mark_eV": -11.5, "upper_mark_eV": -11.4}, "Np 6d": {"electrons_per_atom": 1.7, "centre_eV": -2.95, "lower_mark_eV": -4.4, "upper_mark_eV": -1.7}, "Np 5f": {"electrons_per_atom": 3.6, "centre_eV": -1.18, "lower_mark_eV": -2.6, "upper_mark_eV": 0.0}, "O 2p": {"electrons_per_atom": 4.7, "centre_eV": -1.82, "lower_mark_eV": -3.4, "upper_mark_eV": -0.3}}, "shares_within_0.3_eV_of_the_valence_band_top_percent": {"O 2p": 58, "Np 5f": 37, "the rest": 5}, "shares_within_0.3_eV_of_the_conduction_band_bottom_percent": {"Np 5f": 91, "O 2p": 5, "Np 6d": 1, "the rest": 2}, "shares_of_the_highest_filled_state_percent": {"O 2p": 80, "Np 5f": 14, "the rest": 6}, "shares_of_the_lowest_empty_state_percent": {"Np 5f": 96, "O 2p": 1, "the rest": 2}}, "structure": {"cell": {"a": 8.405}, "sites": [["K", "8c", 0.25, 0.25, 0.25], ["Mg", "2a", 0, 0, 0], ["Np", "6b", 0, 0.5, 0.5], ["O", "12d", 0.25, 0, 0.5], ["O", "12e", 0.2664, 0, 0]], "relaxed_in": "r²SCAN+U (U = 1 eV on Np)", "starting_structure": "a calculated one from the Alexandria database"}, "ground_state": {"method": "r²SCAN+U", "program": "dft", "energy_above_hull_meV_per_atom": 16, "magnetic_order": "antiferromagnetic"}, "notes_on_the_results": {"notes": ["The highest energy at which K 3p holds most of the states is −11.27 eV, and the next band begins 6.80 eV above that.", "The remaining notes are on the crystal's structure and ground state.", "The electrons with a U may settle in several states, and this is the lowest that a search found in this cell.", "The ground state's band edges weren't searched for again with spin–orbit coupling, so its gap with that may be too wide."]}, "run_times": {"this_property": ["r²SCAN+U single point with density of states (40 atoms, 3×3×3 k-mesh, 7×7×7 k-mesh for the density of states, spin-polarised): 77 s on 16 vCPUs (Intel Xeon)."]}}